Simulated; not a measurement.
{"formula": "Cs2NaLi2I5", "space_group": "C2/m", "property": "orbital make-up of the electronic states", "method": {"name": "r²SCAN+rVV10, with Löwdin's projections of the states", "program": "our DFT code", "known_error": "In our tests on 61 crystals, our DFT code and VASP agreed within 0.05 eV on a centre and 1 point on a share nine times in ten, but another choice of orbitals often changes a share by 10 to 60% of itself, and typically moves a centre by 0.1 eV, or by 0.3 for an early metal's d and 0.7 for a metal's p."}, "notes": ["Our DFT code projects the states on free atoms' orbitals, made orthogonal by Löwdin's method, and our own script averages over energy, so counts and shares are approximate.", "A shell's centre is the mean energy of the middle 80% of its filled states, over all its element's atoms, and its marks are the means around their 10% and 90% points. Its count includes its share of the bonds, so a formally empty shell has one too.", "Energies are from the valence-band top, and states are counted down to −17 eV. A shell may have gaps between its marks, so its centre is a mean and needn't be a level. Weight in a distant band can pull a mark far out, and the centre too.", "The shares of the highest filled and the lowest empty state are means over any states that are degenerate with them. Those within 0.3 eV can differ, since a flatter band nearby can outweigh that state.", "The empty d shell of Cs isn't projected on, so the other atoms' shares take in part of that weight.", "These states are calculated without spin–orbit coupling, which would split Cs 5p and I 5p.", "The remaining notes are on the crystal's structure and ground state.", "The gap of a halide in r²SCAN+rVV10 is typically 25 to 35% too narrow, by our tests.", "With spin–orbit coupling a gap in r²SCAN+rVV10 is usually too narrow, so it needn't be nearer the real one than the gap without."], "caution": "Some of these results are doubtful; see the notes after them.", "values": {"filled_shells": {"Cs 5p": {"electrons_per_atom": 6.0, "centre_eV": -7.08, "lower_mark_eV": -7.2, "upper_mark_eV": -7.0}, "I 5p": {"electrons_per_atom": 5.7, "centre_eV": -0.91, "lower_mark_eV": -1.8, "upper_mark_eV": -0.3}}, "shares_within_0.3_eV_of_the_valence_band_top_percent": {"I 5p": 99, "the rest": 1}, "shares_within_0.3_eV_of_the_conduction_band_bottom_percent": {"I 5p": 1, "the rest": 99}, "shares_of_the_highest_filled_state_percent": {"I 5p": 99, "the rest": 1}, "shares_of_the_lowest_empty_state_percent": {"the rest": 100}}, "structure": {"cell": {"a": 16.602, "b": 4.737, "c": 11.039, "beta": 116.12}, "sites": [["Cs", "4i", 0.185, 0, 0.7231], ["Na", "2a", 0, 0, 0], ["Li", "4i", 0.4487, 0, 0.7031], ["I", "2d", 0, 0.5, 0.5], ["I", "4i", 0.1438, 0, 0.3174], ["I", "4i", 0.3929, 0, 0.0653]], "relaxed_in": "r²SCAN+rVV10", "starting_structure": "a calculated one, made by putting other elements into a structure from the Materials Project or the Crystallography Open Database and relaxing it with the learned potential PET-OMat"}, "ground_state": {"method": "r²SCAN+rVV10", "program": "our DFT code", "energy_above_hull_meV_per_atom": 0, "magnetic_order": "none"}, "notes_on_the_results": {"notes": ["The highest energy at which Cs 5p holds most of the states is −6.98 eV, and the next band begins 4.85 eV above that.", "The rest of the states lies in shells that aren't named, such as most elements' outer s, or in no orbital, as between the atoms. At the conduction-band bottom it is so large that the named shells are a poor description. Most metals' empty p shells aren't projected on, so their neighbours' counts and shares take in part of that weight."]}, "run_times": {"this_property": ["Our DFT code, r²SCAN+rVV10 single point with density of states (10 atoms, 6×6×6 k-mesh, 13×13×13 k-mesh for the density of states): 2.0 min on 16 vCPUs (Intel Xeon)."]}}